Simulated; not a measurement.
{"formula": "SrAg2ZnAl", "space_group": "Imm2", "property": "plasma frequency and Fermi velocity", "method": {"name": "r²SCAN", "program": "The DFT code and BoltzTraP2 26.3.1", "known_error": "In our tests on 28 metals, its plasma frequencies missed the measured ones by 13% in the median and were mostly too high, most of all in the magnets Fe and FeSn, at 1.7 and 2.6 times the measured."}, "notes": ["BoltzTraP2 interpolated the bands from 2236 irreducible k-points. The sums over the Fermi surface are at 300 K, without spin–orbit coupling. The plasma frequency is Drude's, unscreened. All electrons are taken to have one mean free path λ, which isn't calculated. Correlations that make electrons heavier are left out."], "values": {"plasma_frequency_eV": 5.69, "rms_fermi_velocity_1e5_m_per_s": 8.45, "resistivity_times_mean_free_path_1e-16_ohm_m2": 13.3, "lowest_plasma_frequency_eV": 4.49, "highest_plasma_frequency_eV": 6.53, "resistivity_times_mean_free_path_along_best_axis_1e-16_ohm_m2": 10.1, "resistivity_times_mean_free_path_along_worst_axis_1e-16_ohm_m2": 22.1}, "structure": {"cell": {"a": 4.465, "b": 4.372, "c": 11.231}, "sites": [["Sr", "2a", 0, 0, 0], ["Ag", "2a", 0, 0, 0.3864], ["Ag", "2b", 0, 0.5, 0.7424], ["Zn", "2a", 0, 0, 0.62], ["Al", "2b", 0, 0.5, 0.2471]], "relaxed_in": "r²SCAN", "starting_structure": "a calculated one from the Alexandria database"}, "ground_state": {"method": "r²SCAN", "program": "dft", "energy_above_hull_meV_per_atom": 72, "magnetic_order": "none"}, "notes_on_the_results": {"notes": ["The plasma frequency is 6.53 eV along b, 5.85 along a and 4.49 along c, with a root mean square of 5.69. On their own k-mesh, these sums have 0.38 states per eV and atom at the Fermi level.", "The resistivity times λ is 10.1 × 10⁻¹⁶ Ω m² along b, 12.3 along a and 22.1 along c, with a harmonic mean of 13.3."]}, "run_times": {"this_property": ["r²SCAN single point with band energies, 5 runs (5 atoms, 400 k-points): from 24 s (bands at 152 k-points) to 62 s (bands at 320 k-points) on 4 vCPUs (Intel Xeon), summing to 3.7 min.", "r²SCAN single point with band energies, 3 runs (5 atoms, 400 k-points): from 11 s (bands at 787 k-points) to 24 s (bands at 1,118 k-points) on 16 vCPUs, summing to 50 s.", "BoltzTraP2, band interpolation and Boltzmann transport, 4 runs (5 atoms, 5 bands): from 10 s (152 irreducible k-points) to 31 s (2,236 irreducible k-points) on 4 vCPUs (Intel Xeon), summing to 67 s.", "Together these used 33 vCPU-minutes."]}}